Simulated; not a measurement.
{"material": "amorphous B₀.₇Hf₀.₃O₁.₆₅ on 4H-SiC", "family": "amorphous insulators on GaN and silicon carbide", "design": {"channel": "4H-SiC", "host": "B", "guest": "Hf", "share": 0.3, "nitrogen": 0}, "what": "one periodic stack of amorphous B₀.₇Hf₀.₃O₁.₆₅ and 4H-SiC(0001), with two interfaces", "formula": "Hf12B28C120H24O78Si120", "method": "Quenched from the melt with the learned potential PET-MAD, and partly relaxed in r²SCAN with the channel's inner planes held. The barriers use this stack's line-up, HSE06 edges for the channel, and dielectric-dependent PBE0 edges for the vibrating glass. The channel is two mirrored halves, whose backs are capped with hydrogen and face each other across a gap.", "check_against_measurements": {"summary": "Barriers for holes were compared with 18 photoemission values from three groups, mostly of simple oxides on GaN. A change of insulator within one group's values was 0.63 eV off, against 1.03 eV for predicting no change, but among the metal oxides alone it was hardly better than predicting no change. Barriers for electrons failed the same check (1.6 eV off, no better than no change), and oxynitrides, the interface's own dipole and the other properties are unchecked.", "properties": {"barrier for holes": {"bar": "missed, with an error in a change of 0.63 eV, where 0.5 was allowed and predicting no change gives 1.03", "least_change_taken_as_resolved": "0.65 eV"}}, "failed": {"barrier for electrons": "an error in a change of 1.63 eV, against a bar of 0.50 and 1.60 for predicting no change"}}, "known_limit": "Against 12 measured cases on GaN and SiC, ten of this method's conduction edges were within about 0.8 eV, as often high as low. MgO's was about 3 eV too low, and that of an oxide of Al and Ti 1.5 eV too high. So a change in the barrier for electrons between insulators was no better than predicting none.", "caveats": ["By our own rule, a cell is partly crystallised if its cations' strongest Bragg peak is over half a perfect crystal's. Glassy ones have 0.15 to 0.4 of it, and some lie between.", "The hybrid's gaps of these glasses can miss those of real films by about 2 eV either way. Silica's is 9.9 eV against a measured 8.9 (Afanas'ev and Stesmans, 2000), and MgO's barriers on GaN are 2.3 eV for holes and 0.1 for electrons, against a measured 1.2 and 2.8 (Supardan and colleagues, 2019)."], "quench_ps": 14.1, "partly_crystallised": false, "strongest_bragg_peak_of_the_cations": 0.188, "barriers_ev": {"electrons": 2.784, "holes": 2.47}, "r2scan_gap_at_one_k_point_ev": 2.6, "largest_force_left_ev_angstrom": 0.164, "structure_from_learned_potential": {"lattice_angstrom": [[9.228, 5.328, 0.0], [-9.228, 5.328, 0.0], [0.0, 0.0, 46.348]], "sites_fractional": [["Si", 0.0041, 0.504, 0.5909], ["Si", 0.1616, 0.8353, 0.5911], ["Si", 0.9937, 0.0013, 0.5908], ["Si", 0.1704, 0.3368, 0.5905], ["Si", 0.327, 0.6676, 0.5911], ["Si", 0.3355, 0.1688, 0.5906], ["Si", 0.4936, 0.5006, 0.591], ["Si", 0.6726, 0.8406, 0.5922], ["Si", 0.5046, 0.0048, 0.5936], ["Si", 0.6592, 0.3331, 0.5911], ["Si", 0.8393, 0.6713, 0.5925], ["Si", 0.8326, 0.172, 0.5912], ["C", 0.1653, 0.6715, 0.5767], ["C", 0.3341, 1.0, 0.579], ["C", 0.1659, 0.1663, 0.5786], ["C", 0.3323, 0.5045, 0.5766], ["C", 0.5003, 0.8342, 0.5799], ["C", 0.4974, 0.337, 0.5766], ["C", 0.6677, 0.6679, 0.5802], ["C", 0.8321, 0.0047, 0.5766], ["C", 0.6653, 0.1704, 0.5775], ["C", 0.8325, 0.5001, 0.5795], ["C", 0.9981, 0.837, 0.5769], ["C", 0.0028, 0.3364, 0.578], ["Si", 0.1665, 0.6676, 0.5366], ["Si", 0.3338, 0.9997, 0.5376], ["Si", 0.1663, 0.1663, 0.5372], ["Si", 0.3331, 0.5009, 0.5365], ["Si", 0.5002, 0.8337, 0.5379], ["Si", 0.4995, 0.334, 0.5365], ["Si", 0.6671, 0.667, 0.5378], ["Si", 0.8329, 0.0007, 0.5366], ["Si", 0.6661, 0.1671, 0.5371], ["Si", 0.8331, 0.4999, 0.5376], ["Si", 0.9995, 0.8339, 0.5367], ["Si", 0.0005, 0.3338, 0.5371], ["C", 0.1667, 0.5, 0.5235], ["C", 0.3333, 0.8333, 0.5235], ["C", 0.1667, 1.0, 0.5235], ["C", 0.3333, 0.3333, 0.5235], ["C", 0.5, 0.6667, 0.5235], ["C", 0.5, 0.1667, 0.5235], ["C", 0.6667, 0.5, 0.5235], ["C", 0.8333, 0.8333, 0.5235], ["C", 0.6667, 1.0, 0.5235], ["C", 0.8333, 0.3333, 0.5235], ["C", 0.0, 0.6667, 0.5235], ["C", 0.0, 0.1667, 0.5235], ["Si", 0.1667, 0.5, 0.4826], ["Si", 0.3333, 0.8333, 0.4826], ["Si", 0.1667, 1.0, 0.4826], ["Si", 0.3333, 0.3333, 0.4826], ["Si", 0.5, 0.6667, 0.4826], ["Si", 0.5, 0.1667, 0.4826], ["Si", 0.6667, 0.5, 0.4826], ["Si", 0.8333, 0.8333, 0.4826], ["Si", 0.6667, 1.0, 0.4826], ["Si", 0.8333, 0.3333, 0.4826], ["Si", 0.0, 0.6667, 0.4826], ["Si", 0.0, 0.1667, 0.4826], ["C", 0.1667, 0.6667, 0.469], ["C", 0.3333, 0.0, 0.469], ["C", 0.1667, 0.1667, 0.469], ["C", 0.3333, 0.5, 0.469], ["C", 0.5, 0.8333, 0.469], ["C", 0.5, 0.3333, 0.469], ["C", 0.6667, 0.6667, 0.469], ["C", 0.8333, 0.0, 0.469], ["C", 0.6667, 0.1667, 0.469], ["C", 0.8333, 0.5, 0.469], ["C", 0.0, 0.8333, 0.469], ["C", 0.0, 0.3333, 0.469], ["Si", 0.1667, 0.6667, 0.4283], ["Si", 0.3333, 0.0, 0.4283], ["Si", 0.1667, 0.1667, 0.4283], ["Si", 0.3333, 0.5, 0.4283], ["Si", 0.5, 0.8333, 0.4283], ["Si", 0.5, 0.3333, 0.4283], ["Si", 0.6667, 0.6667, 0.4283], ["Si", 0.8333, 0.0, 0.4283], ["Si", 0.6667, 0.1667, 0.4283], ["Si", 0.8333, 0.5, 0.4283], ["Si", 0.0, 0.8333, 0.4283], ["Si", 0.0, 0.3333, 0.4283], ["C", 1.0, 0.5, 0.4148], ["C", 0.1667, 0.8333, 0.4148], ["C", 0.0, 0.0, 0.4148], ["C", 0.1667, 0.3333, 0.4148], ["C", 0.3333, 0.6667, 0.4148], ["C", 0.3333, 0.1667, 0.4148], ["C", 0.5, 0.5, 0.4148], ["C", 0.6667, 0.8333, 0.4148], ["C", 0.5, 1.0, 0.4148], ["C", 0.6667, 0.3333, 0.4148], ["C", 0.8333, 0.6667, 0.4148], ["C", 0.8333, 0.1667, 0.4148], ["Si", 1.0, 0.5, 0.374], ["Si", 0.1667, 0.8333, 0.374], ["Si", 0.0, 0.0, 0.374], ["Si", 0.1667, 0.3333, 0.374], ["Si", 0.3333, 0.6667, 0.374], ["Si", 0.3333, 0.1667, 0.374], ["Si", 0.5, 0.5, 0.374], ["Si", 0.6667, 0.8333, 0.374], ["Si", 0.5, 1.0, 0.374], ["Si", 0.6667, 0.3333, 0.374], ["Si", 0.8333, 0.6667, 0.374], ["Si", 0.8333, 0.1667, 0.374], ["C", 0.1667, 0.6667, 0.3604], ["C", 0.3333, 0.0, 0.3604], ["C", 0.1667, 0.1667, 0.3604], ["C", 0.3333, 0.5, 0.3604], ["C", 0.5, 0.8333, 0.3604], ["C", 0.5, 0.3333, 0.3604], ["C", 0.6667, 0.6667, 0.3604], ["C", 0.8333, 0.0, 0.3604], ["C", 0.6667, 0.1667, 0.3604], ["C", 0.8333, 0.5, 0.3604], ["C", 0.0, 0.8333, 0.3604], ["C", 0.0, 0.3333, 0.3604], ["H", 0.1667, 0.6667, 0.3373], ["H", 0.3333, 0.0, 0.3373], ["H", 0.1667, 0.1667, 0.3373], ["H", 0.3333, 0.5, 0.3373], ["H", 0.5, 0.8333, 0.3373], ["H", 0.5, 0.3333, 0.3373], ["H", 0.6667, 0.6667, 0.3373], ["H", 0.8333, 0.0, 0.3373], ["H", 0.6667, 0.1667, 0.3373], ["H", 0.8333, 0.5, 0.3373], ["H", 0.0, 0.8333, 0.3373], ["H", 0.0, 0.3333, 0.3373], ["Si", 0.0054, 0.5039, 0.0006], ["Si", 0.167, 0.8334, 0.0005], ["Si", 0.0025, 0.0039, 0.0005], ["Si", 0.1711, 0.3346, 0.0019], ["Si", 0.3263, 0.6627, 0.0018], ["Si", 0.3264, 0.1622, 0.0001], ["Si", 0.4941, 0.499, 0.0003], ["Si", 0.6603, 0.8319, 0.9988], ["Si", 0.501, 0.9947, 0.9997], ["Si", 0.6661, 0.3303, 0.0004], ["Si", 0.8305, 0.669, 0.999], ["Si", 0.8307, 0.1728, 0.9988], ["C", 0.1654, 0.6685, 0.0153], ["C", 0.3356, 0.0001, 0.0129], ["C", 0.1661, 0.167, 0.0153], ["C", 0.3331, 0.501, 0.0153], ["C", 0.4965, 0.8291, 0.0139], ["C", 0.4975, 0.3319, 0.0119], ["C", 0.6626, 0.6665, 0.0126], ["C", 0.8305, 0.0014, 0.011], ["C", 0.6639, 0.1639, 0.0141], ["C", 0.8339, 0.501, 0.0123], ["C", 0.999, 0.8341, 0.0131], ["C", 0.0009, 0.3337, 0.013], ["Si", 0.1663, 0.6671, 0.0551], ["Si", 0.3341, 0.0001, 0.0541], ["Si", 0.1666, 0.1666, 0.0551], ["Si", 0.3336, 0.5004, 0.0552], ["Si", 0.4995, 0.8326, 0.0545], ["Si", 0.4994, 0.3329, 0.0539], ["Si", 0.6657, 0.6669, 0.054], ["Si", 0.8326, 0.0004, 0.0535], ["Si", 0.666, 0.1659, 0.0545], ["Si", 0.8338, 0.5006, 0.0539], ["Si", 0.9998, 0.8332, 0.0541], ["Si", 0.9998, 0.3331, 0.0542], ["C", 0.1667, 0.5, 0.0678], ["C", 0.3333, 0.8333, 0.0678], ["C", 0.1667, 1.0, 0.0678], ["C", 0.3333, 0.3333, 0.0678], ["C", 0.5, 0.6667, 0.0678], ["C", 0.5, 0.1667, 0.0678], ["C", 0.6667, 0.5, 0.0678], ["C", 0.8333, 0.8333, 0.0678], ["C", 0.6667, 1.0, 0.0678], ["C", 0.8333, 0.3333, 0.0678], ["C", 0.0, 0.6667, 0.0678], ["C", 0.0, 0.1667, 0.0678], ["Si", 0.1667, 0.5, 0.1087], ["Si", 0.3333, 0.8333, 0.1087], ["Si", 0.1667, 1.0, 0.1087], ["Si", 0.3333, 0.3333, 0.1087], ["Si", 0.5, 0.6667, 0.1087], ["Si", 0.5, 0.1667, 0.1087], ["Si", 0.6667, 0.5, 0.1087], ["Si", 0.8333, 0.8333, 0.1087], ["Si", 0.6667, 1.0, 0.1087], ["Si", 0.8333, 0.3333, 0.1087], ["Si", 0.0, 0.6667, 0.1087], ["Si", 0.0, 0.1667, 0.1087], ["C", 0.1667, 0.6667, 0.1223], ["C", 0.3333, 0.0, 0.1223], ["C", 0.1667, 0.1667, 0.1223], ["C", 0.3333, 0.5, 0.1223], ["C", 0.5, 0.8333, 0.1223], ["C", 0.5, 0.3333, 0.1223], ["C", 0.6667, 0.6667, 0.1223], ["C", 0.8333, 0.0, 0.1223], ["C", 0.6667, 0.1667, 0.1223], ["C", 0.8333, 0.5, 0.1223], ["C", 0.0, 0.8333, 0.1223], ["C", 0.0, 0.3333, 0.1223], ["Si", 0.1667, 0.6667, 0.163], ["Si", 0.3333, 0.0, 0.163], ["Si", 0.1667, 0.1667, 0.163], ["Si", 0.3333, 0.5, 0.163], ["Si", 0.5, 0.8333, 0.163], ["Si", 0.5, 0.3333, 0.163], ["Si", 0.6667, 0.6667, 0.163], ["Si", 0.8333, 0.0, 0.163], ["Si", 0.6667, 0.1667, 0.163], ["Si", 0.8333, 0.5, 0.163], ["Si", 0.0, 0.8333, 0.163], ["Si", 0.0, 0.3333, 0.163], ["C", 1.0, 0.5, 0.1764], ["C", 0.1667, 0.8333, 0.1764], ["C", 0.0, 0.0, 0.1764], ["C", 0.1667, 0.3333, 0.1764], ["C", 0.3333, 0.6667, 0.1764], ["C", 0.3333, 0.1667, 0.1764], ["C", 0.5, 0.5, 0.1764], ["C", 0.6667, 0.8333, 0.1764], ["C", 0.5, 1.0, 0.1764], ["C", 0.6667, 0.3333, 0.1764], ["C", 0.8333, 0.6667, 0.1764], ["C", 0.8333, 0.1667, 0.1764], ["Si", 1.0, 0.5, 0.2173], ["Si", 0.1667, 0.8333, 0.2173], ["Si", 0.0, 0.0, 0.2173], ["Si", 0.1667, 0.3333, 0.2173], ["Si", 0.3333, 0.6667, 0.2173], ["Si", 0.3333, 0.1667, 0.2173], ["Si", 0.5, 0.5, 0.2173], ["Si", 0.6667, 0.8333, 0.2173], ["Si", 0.5, 1.0, 0.2173], ["Si", 0.6667, 0.3333, 0.2173], ["Si", 0.8333, 0.6667, 0.2173], ["Si", 0.8333, 0.1667, 0.2173], ["C", 0.1667, 0.6667, 0.2309], ["C", 0.3333, 0.0, 0.2309], ["C", 0.1667, 0.1667, 0.2309], ["C", 0.3333, 0.5, 0.2309], ["C", 0.5, 0.8333, 0.2309], ["C", 0.5, 0.3333, 0.2309], ["C", 0.6667, 0.6667, 0.2309], ["C", 0.8333, 0.0, 0.2309], ["C", 0.6667, 0.1667, 0.2309], ["C", 0.8333, 0.5, 0.2309], ["C", 0.0, 0.8333, 0.2309], ["C", 0.0, 0.3333, 0.2309], ["H", 0.1667, 0.6667, 0.254], ["H", 0.3333, 0.0, 0.254], ["H", 0.1667, 0.1667, 0.254], ["H", 0.3333, 0.5, 0.254], ["H", 0.5, 0.8333, 0.254], ["H", 0.5, 0.3333, 0.254], ["H", 0.6667, 0.6667, 0.254], ["H", 0.8333, 0.0, 0.254], ["H", 0.6667, 0.1667, 0.254], ["H", 0.8333, 0.5, 0.254], ["H", 0.0, 0.8333, 0.254], ["H", 0.0, 0.3333, 0.254], ["O", 0.7935, 0.3178, 0.9224], ["B", 0.3892, 0.233, 0.6922], ["Hf", 0.6759, 0.3804, 0.7017], ["B", 0.5692, 0.9003, 0.9479], ["O", 0.1234, 0.2301, 0.8037], ["O", 0.3915, 0.616, 0.7796], ["O", 0.4218, 0.7646, 0.8466], ["O", 0.8379, 0.8399, 0.7201], ["O", 0.8041, 0.1841, 0.7336], ["O", 0.4689, 0.4912, 0.9641], ["B", 0.4892, 0.261, 0.6393], ["B", 0.1691, 0.601, 0.952], ["Hf", 0.0346, 0.3552, 0.7979], ["O", 0.2931, 0.1435, 0.9651], ["O", 0.9008, 0.0827, 0.7817], ["O", 0.5889, 0.2669, 0.8083], ["O", 0.1101, 0.4139, 0.8582], ["O", 0.9696, 0.9932, 0.6262], ["O", 0.4625, 0.4857, 0.6265], ["B", 0.1985, 0.444, 0.6797], ["O", 0.3453, 0.9511, 0.8928], ["O", 0.1597, 0.5561, 0.8168], ["O", 0.2872, 0.8339, 0.7559], ["O", 0.0211, 0.7487, 0.8934], ["O", 0.8129, 0.678, 0.9646], ["B", 0.7949, 0.4335, 0.9088], ["O", 0.2348, 0.3345, 0.7427], ["O", 0.2485, 0.1336, 0.6896], ["O", 0.4862, 0.0761, 0.8557], ["O", 0.2999, 0.6456, 0.9666], ["O", 0.029, 0.0222, 0.9657], ["B", 0.0018, 0.6174, 0.8793], ["O", 0.5258, 0.0192, 0.6282], ["O", 0.8361, 0.8068, 0.9024], ["O", 0.5152, 0.9739, 0.9644], ["Hf", 0.0568, 0.9632, 0.6997], ["O", 0.3103, 0.398, 0.9227], ["O", 0.2945, 0.8471, 0.7034], ["B", 0.1309, 0.5401, 0.8458], ["O", 0.0311, 0.5191, 0.626], ["O", 0.8302, 0.1751, 0.6256], ["O", 0.7874, 0.3947, 0.7359], ["O", 0.5888, 0.6498, 0.7294], ["O", 0.0359, 0.519, 0.9655], ["O", 0.1528, 0.5325, 0.6684], ["Hf", 0.2209, 0.9574, 0.7801], ["B", 0.8413, 0.9561, 0.641], ["B", 0.7628, 0.2777, 0.9505], ["O", 0.0099, 0.825, 0.6685], ["O", 0.6232, 0.3243, 0.6262], ["B", 0.3297, 0.4299, 0.64], ["O", 0.7442, 0.5949, 0.7019], ["O", 0.9829, 0.3873, 0.7594], ["O", 0.3759, 0.1529, 0.7799], ["O", 0.8891, 0.4875, 0.8856], ["O", 0.837, 0.003, 0.6678], ["O", 0.7217, 0.2534, 0.679], ["B", 0.005, 0.7811, 0.6409], ["O", 0.0321, 0.1215, 0.7231], ["Hf", 0.6961, 0.6585, 0.9287], ["O", 0.2032, 0.3471, 0.9671], ["Hf", 0.3788, 0.7739, 0.805], ["B", 0.7329, 0.6963, 0.7163], ["O", 0.8722, 0.691, 0.6276], ["Hf", 0.6851, 0.0784, 0.6587], ["O", 0.1765, 0.8341, 0.9656], ["O", 0.2889, 0.1178, 0.8664], ["O", 0.0532, 0.9834, 0.79], ["O", 0.8197, 0.1999, 0.9638], ["O", 0.5203, 0.6076, 0.9058], ["O", 0.5109, 0.4074, 0.7821], ["B", 0.1608, 0.5684, 0.64], ["B", 0.4946, 0.2754, 0.7906], ["O", 0.6768, 0.3187, 0.9653], ["Hf", 0.4244, 0.4847, 0.7571], ["B", 0.3291, 0.4137, 0.9514], ["B", 0.3932, 0.4875, 0.9003], ["O", 0.2947, 0.6471, 0.6264], ["O", 0.7157, 0.4947, 0.9164], ["B", 0.1577, 0.061, 0.9517], ["O", 0.1172, 0.3502, 0.7007], ["O", 0.4194, 0.7174, 0.7131], ["B", 0.2428, 0.8525, 0.7299], ["O", 0.1758, 0.6473, 0.9247], ["O", 0.5314, 0.9309, 0.6848], ["Hf", 0.6535, 0.1332, 0.8239], ["O", 0.3216, 0.446, 0.669], ["O", 0.8584, 0.2808, 0.8179], ["O", 0.4889, 0.2841, 0.6686], ["O", 0.2526, 0.8605, 0.8116], ["B", 0.4169, 0.8352, 0.6995], ["O", 0.557, 0.9618, 0.7995], ["O", 0.1348, 0.8266, 0.6263], ["B", 0.8598, 0.3244, 0.7429], ["B", 0.151, 0.0959, 0.8693], ["Hf", 0.194, 0.8445, 0.9229], ["B", 0.133, 0.2716, 0.7221], ["B", 0.3673, 0.0513, 0.8706], ["O", 0.1411, 0.9016, 0.7319], ["B", 0.5408, 0.7561, 0.7285], ["O", 0.7054, 0.8681, 0.6274], ["O", 0.1984, 0.3517, 0.6257], ["O", 0.1254, 0.2083, 0.869], ["Hf", 0.8259, 0.0207, 0.7427], ["O", 0.1526, 0.0084, 0.9251], ["O", 0.699, 0.0363, 0.8577], ["B", 0.0304, 0.0963, 0.7924], ["O", 0.5584, 0.8943, 0.9193], ["O", 0.1057, 0.6383, 0.8604], ["O", 0.618, 0.8778, 0.743], ["O", 0.3359, 0.4481, 0.8734], ["B", 0.1931, 0.3552, 0.8668], ["O", 0.638, 0.8307, 0.9625], ["O", 0.0324, 0.9578, 0.8706], ["B", 0.959, 0.8454, 0.8884], ["O", 0.3585, 0.1833, 0.6259], ["O", 0.4689, 0.2969, 0.7167], ["Hf", 0.5224, 0.9124, 0.8762]]}, "structure_after_r2scan": {"lattice_angstrom": [[9.228, 5.328, 0.0], [-9.228, 5.328, 0.0], [0.0, 0.0, 46.348]], "sites_fractional": [["Si", 0.0046, 0.5022, 0.591], ["Si", 0.1629, 0.8339, 0.5905], ["Si", 0.995, 0.9997, 0.5903], ["Si", 0.171, 0.335, 0.5902], ["Si", 0.3276, 0.6657, 0.5912], ["Si", 0.3367, 0.1675, 0.5908], ["Si", 0.4948, 0.4994, 0.5909], ["Si", 0.6732, 0.8391, 0.592], ["Si", 0.5052, 0.0029, 0.5936], ["Si", 0.6605, 0.3315, 0.5912], ["Si", 0.84, 0.6699, 0.592], ["Si", 0.8337, 0.1705, 0.591], ["C", 0.1661, 0.6699, 0.5767], ["C", 0.3351, 0.9993, 0.579], ["C", 0.1671, 0.1652, 0.5785], ["C", 0.3333, 0.5034, 0.5766], ["C", 0.5006, 0.8326, 0.58], ["C", 0.4985, 0.3359, 0.5767], ["C", 0.6683, 0.667, 0.5801], ["C", 0.833, 0.0034, 0.5764], ["C", 0.6661, 0.169, 0.5775], ["C", 0.8331, 0.4987, 0.5795], ["C", 0.9992, 0.8358, 0.5765], ["C", 0.0034, 0.3351, 0.5779], ["Si", 0.1667, 0.6672, 0.5366], ["Si", 0.334, 0.9997, 0.5375], ["Si", 0.1666, 0.166, 0.5371], ["Si", 0.3333, 0.5008, 0.5366], ["Si", 0.5002, 0.8333, 0.5379], ["Si", 0.4997, 0.3337, 0.5366], ["Si", 0.6671, 0.6667, 0.5378], ["Si", 0.833, 0.0005, 0.5366], ["Si", 0.6662, 0.1668, 0.5372], ["Si", 0.8332, 0.4994, 0.5376], ["Si", 0.9996, 0.8337, 0.5366], ["Si", 0.0006, 0.3335, 0.5371], ["C", 0.1667, 0.5, 0.5235], ["C", 0.3333, 0.8333, 0.5235], ["C", 0.1667, 1.0, 0.5235], ["C", 0.3333, 0.3333, 0.5235], ["C", 0.5, 0.6667, 0.5235], ["C", 0.5, 0.1667, 0.5235], ["C", 0.6667, 0.5, 0.5235], ["C", 0.8333, 0.8333, 0.5235], ["C", 0.6667, 1.0, 0.5235], ["C", 0.8333, 0.3333, 0.5235], ["C", 0.0, 0.6667, 0.5235], ["C", 0.0, 0.1667, 0.5235], ["Si", 0.1667, 0.5, 0.4826], ["Si", 0.3333, 0.8333, 0.4826], ["Si", 0.1667, 1.0, 0.4826], ["Si", 0.3333, 0.3333, 0.4826], ["Si", 0.5, 0.6667, 0.4826], ["Si", 0.5, 0.1667, 0.4826], ["Si", 0.6667, 0.5, 0.4826], ["Si", 0.8333, 0.8333, 0.4826], ["Si", 0.6667, 1.0, 0.4826], ["Si", 0.8333, 0.3333, 0.4826], ["Si", 0.0, 0.6667, 0.4826], ["Si", 0.0, 0.1667, 0.4826], ["C", 0.1667, 0.6667, 0.469], ["C", 0.3333, 0.0, 0.469], ["C", 0.1667, 0.1667, 0.469], ["C", 0.3333, 0.5, 0.469], ["C", 0.5, 0.8333, 0.469], ["C", 0.5, 0.3333, 0.469], ["C", 0.6667, 0.6667, 0.469], ["C", 0.8333, 0.0, 0.469], ["C", 0.6667, 0.1667, 0.469], ["C", 0.8333, 0.5, 0.469], ["C", 0.0, 0.8333, 0.469], ["C", 0.0, 0.3333, 0.469], ["Si", 0.1667, 0.6667, 0.4283], ["Si", 0.3333, 0.0, 0.4283], ["Si", 0.1667, 0.1667, 0.4283], ["Si", 0.3333, 0.5, 0.4283], ["Si", 0.5, 0.8333, 0.4283], ["Si", 0.5, 0.3333, 0.4283], ["Si", 0.6667, 0.6667, 0.4283], ["Si", 0.8333, 0.0, 0.4283], ["Si", 0.6667, 0.1667, 0.4283], ["Si", 0.8333, 0.5, 0.4283], ["Si", 0.0, 0.8333, 0.4283], ["Si", 0.0, 0.3333, 0.4283], ["C", 1.0, 0.5, 0.4148], ["C", 0.1667, 0.8333, 0.4148], ["C", 0.0, 0.0, 0.4148], ["C", 0.1667, 0.3333, 0.4148], ["C", 0.3333, 0.6667, 0.4148], ["C", 0.3333, 0.1667, 0.4148], ["C", 0.5, 0.5, 0.4148], ["C", 0.6667, 0.8333, 0.4148], ["C", 0.5, 1.0, 0.4148], ["C", 0.6667, 0.3333, 0.4148], ["C", 0.8333, 0.6667, 0.4148], ["C", 0.8333, 0.1667, 0.4148], ["Si", 1.0, 0.5, 0.374], ["Si", 0.1667, 0.8333, 0.374], ["Si", 0.0, 0.0, 0.374], ["Si", 0.1667, 0.3333, 0.374], ["Si", 0.3333, 0.6667, 0.374], ["Si", 0.3333, 0.1667, 0.374], ["Si", 0.5, 0.5, 0.374], ["Si", 0.6667, 0.8333, 0.374], ["Si", 0.5, 1.0, 0.374], ["Si", 0.6667, 0.3333, 0.374], ["Si", 0.8333, 0.6667, 0.374], ["Si", 0.8333, 0.1667, 0.374], ["C", 0.1667, 0.6667, 0.3604], ["C", 0.3333, 0.0, 0.3604], ["C", 0.1667, 0.1667, 0.3604], ["C", 0.3333, 0.5, 0.3604], ["C", 0.5, 0.8333, 0.3604], ["C", 0.5, 0.3333, 0.3604], ["C", 0.6667, 0.6667, 0.3604], ["C", 0.8333, 0.0, 0.3604], ["C", 0.6667, 0.1667, 0.3604], ["C", 0.8333, 0.5, 0.3604], ["C", 0.0, 0.8333, 0.3604], ["C", 0.0, 0.3333, 0.3604], ["H", 0.1667, 0.6667, 0.3373], ["H", 0.3333, 0.0, 0.3373], ["H", 0.1667, 0.1667, 0.3373], ["H", 0.3333, 0.5, 0.3373], ["H", 0.5, 0.8333, 0.3373], ["H", 0.5, 0.3333, 0.3373], ["H", 0.6667, 0.6667, 0.3373], ["H", 0.8333, 0.0, 0.3373], ["H", 0.6667, 0.1667, 0.3373], ["H", 0.8333, 0.5, 0.3373], ["H", 0.0, 0.8333, 0.3373], ["H", 0.0, 0.3333, 0.3373], ["Si", 0.0055, 0.5019, 0.0005], ["Si", 0.167, 0.8311, 0.0001], ["Si", 0.0035, 0.0018, 0.9999], ["Si", 0.1716, 0.3333, 0.0016], ["Si", 0.327, 0.6612, 0.0019], ["Si", 0.327, 0.1607, 0.9997], ["Si", 0.4952, 0.4977, 0.0002], ["Si", 0.6615, 0.8304, 0.9994], ["Si", 0.5015, 0.9931, 0.9998], ["Si", 0.667, 0.3287, 0.0003], ["Si", 0.831, 0.6668, 0.9989], ["Si", 0.8312, 0.1705, 0.9991], ["C", 0.1656, 0.667, 0.0152], ["C", 0.3356, 0.9985, 0.0127], ["C", 0.1662, 0.1655, 0.0149], ["C", 0.3339, 0.4996, 0.0152], ["C", 0.4969, 0.8277, 0.0141], ["C", 0.4982, 0.3304, 0.0117], ["C", 0.6635, 0.6648, 0.0127], ["C", 0.8322, 0.0002, 0.011], ["C", 0.6642, 0.1625, 0.0142], ["C", 0.8342, 0.4995, 0.0123], ["C", 0.9992, 0.8324, 0.0129], ["C", 0.0014, 0.3321, 0.013], ["Si", 0.1663, 0.6669, 0.055], ["Si", 0.3341, 0.9998, 0.0539], ["Si", 0.1665, 0.1663, 0.0548], ["Si", 0.3338, 0.5002, 0.0551], ["Si", 0.4993, 0.8321, 0.0545], ["Si", 0.4993, 0.3324, 0.0538], ["Si", 0.6656, 0.6664, 0.054], ["Si", 0.8331, 0.0002, 0.0534], ["Si", 0.6659, 0.1655, 0.0544], ["Si", 0.834, 0.5003, 0.0538], ["Si", 0.9998, 0.8329, 0.0539], ["Si", 0.0001, 0.3328, 0.0541], ["C", 0.1667, 0.5, 0.0678], ["C", 0.3333, 0.8333, 0.0678], ["C", 0.1667, 1.0, 0.0678], ["C", 0.3333, 0.3333, 0.0678], ["C", 0.5, 0.6667, 0.0678], ["C", 0.5, 0.1667, 0.0678], ["C", 0.6667, 0.5, 0.0678], ["C", 0.8333, 0.8333, 0.0678], ["C", 0.6667, 1.0, 0.0678], ["C", 0.8333, 0.3333, 0.0678], ["C", 0.0, 0.6667, 0.0678], ["C", 0.0, 0.1667, 0.0678], ["Si", 0.1667, 0.5, 0.1087], ["Si", 0.3333, 0.8333, 0.1087], ["Si", 0.1667, 1.0, 0.1087], ["Si", 0.3333, 0.3333, 0.1087], ["Si", 0.5, 0.6667, 0.1087], ["Si", 0.5, 0.1667, 0.1087], ["Si", 0.6667, 0.5, 0.1087], ["Si", 0.8333, 0.8333, 0.1087], ["Si", 0.6667, 1.0, 0.1087], ["Si", 0.8333, 0.3333, 0.1087], ["Si", 0.0, 0.6667, 0.1087], ["Si", 0.0, 0.1667, 0.1087], ["C", 0.1667, 0.6667, 0.1223], ["C", 0.3333, 0.0, 0.1223], ["C", 0.1667, 0.1667, 0.1223], ["C", 0.3333, 0.5, 0.1223], ["C", 0.5, 0.8333, 0.1223], ["C", 0.5, 0.3333, 0.1223], ["C", 0.6667, 0.6667, 0.1223], ["C", 0.8333, 0.0, 0.1223], ["C", 0.6667, 0.1667, 0.1223], ["C", 0.8333, 0.5, 0.1223], ["C", 0.0, 0.8333, 0.1223], ["C", 0.0, 0.3333, 0.1223], ["Si", 0.1667, 0.6667, 0.163], ["Si", 0.3333, 0.0, 0.163], ["Si", 0.1667, 0.1667, 0.163], ["Si", 0.3333, 0.5, 0.163], ["Si", 0.5, 0.8333, 0.163], ["Si", 0.5, 0.3333, 0.163], ["Si", 0.6667, 0.6667, 0.163], ["Si", 0.8333, 0.0, 0.163], ["Si", 0.6667, 0.1667, 0.163], ["Si", 0.8333, 0.5, 0.163], ["Si", 0.0, 0.8333, 0.163], ["Si", 0.0, 0.3333, 0.163], ["C", 1.0, 0.5, 0.1764], ["C", 0.1667, 0.8333, 0.1764], ["C", 0.0, 0.0, 0.1764], ["C", 0.1667, 0.3333, 0.1764], ["C", 0.3333, 0.6667, 0.1764], ["C", 0.3333, 0.1667, 0.1764], ["C", 0.5, 0.5, 0.1764], ["C", 0.6667, 0.8333, 0.1764], ["C", 0.5, 1.0, 0.1764], ["C", 0.6667, 0.3333, 0.1764], ["C", 0.8333, 0.6667, 0.1764], ["C", 0.8333, 0.1667, 0.1764], ["Si", 1.0, 0.5, 0.2173], ["Si", 0.1667, 0.8333, 0.2173], ["Si", 0.0, 0.0, 0.2173], ["Si", 0.1667, 0.3333, 0.2173], ["Si", 0.3333, 0.6667, 0.2173], ["Si", 0.3333, 0.1667, 0.2173], ["Si", 0.5, 0.5, 0.2173], ["Si", 0.6667, 0.8333, 0.2173], ["Si", 0.5, 1.0, 0.2173], ["Si", 0.6667, 0.3333, 0.2173], ["Si", 0.8333, 0.6667, 0.2173], ["Si", 0.8333, 0.1667, 0.2173], ["C", 0.1667, 0.6667, 0.2309], ["C", 0.3333, 0.0, 0.2309], ["C", 0.1667, 0.1667, 0.2309], ["C", 0.3333, 0.5, 0.2309], ["C", 0.5, 0.8333, 0.2309], ["C", 0.5, 0.3333, 0.2309], ["C", 0.6667, 0.6667, 0.2309], ["C", 0.8333, 0.0, 0.2309], ["C", 0.6667, 0.1667, 0.2309], ["C", 0.8333, 0.5, 0.2309], ["C", 0.0, 0.8333, 0.2309], ["C", 0.0, 0.3333, 0.2309], ["H", 0.1667, 0.6667, 0.254], ["H", 0.3333, 0.0, 0.254], ["H", 0.1667, 0.1667, 0.254], ["H", 0.3333, 0.5, 0.254], ["H", 0.5, 0.8333, 0.254], ["H", 0.5, 0.3333, 0.254], ["H", 0.6667, 0.6667, 0.254], ["H", 0.8333, 0.0, 0.254], ["H", 0.6667, 0.1667, 0.254], ["H", 0.8333, 0.5, 0.254], ["H", 0.0, 0.8333, 0.254], ["H", 0.0, 0.3333, 0.254], ["O", 0.7876, 0.3035, 0.9222], ["B", 0.3928, 0.234, 0.6925], ["Hf", 0.6822, 0.3678, 0.7023], ["B", 0.5671, 0.8921, 0.9489], ["O", 0.1425, 0.1972, 0.8035], ["O", 0.4076, 0.5762, 0.7795], ["O", 0.423, 0.7207, 0.8494], ["O", 0.8444, 0.8246, 0.7195], ["O", 0.7941, 0.1577, 0.7364], ["O", 0.4717, 0.4908, 0.9638], ["B", 0.4924, 0.2561, 0.6397], ["B", 0.17, 0.596, 0.9521], ["Hf", 0.044, 0.3154, 0.7975], ["O", 0.2949, 0.1417, 0.9646], ["O", 0.9245, 0.0574, 0.7799], ["O", 0.6068, 0.2242, 0.805], ["O", 0.1274, 0.4001, 0.8657], ["O", 0.9714, 0.9881, 0.6256], ["O", 0.4642, 0.4832, 0.6263], ["B", 0.201, 0.4328, 0.68], ["O", 0.3438, 0.9281, 0.8918], ["O", 0.168, 0.5085, 0.8195], ["O", 0.2822, 0.7909, 0.7503], ["O", 0.0232, 0.7293, 0.8921], ["O", 0.8144, 0.6727, 0.9644], ["B", 0.7924, 0.4202, 0.9085], ["O", 0.2311, 0.3095, 0.744], ["O", 0.2541, 0.1304, 0.6909], ["O", 0.4805, 0.0334, 0.8526], ["O", 0.3008, 0.6428, 0.9667], ["O", 0.0313, 0.0168, 0.9649], ["B", 0.002, 0.5959, 0.8785], ["O", 0.5261, 0.0152, 0.6282], ["O", 0.8422, 0.7927, 0.9021], ["O", 0.5161, 0.9707, 0.9646], ["Hf", 0.0626, 0.9526, 0.6995], ["O", 0.3137, 0.399, 0.9226], ["O", 0.2982, 0.8157, 0.6987], ["B", 0.1354, 0.507, 0.8484], ["O", 0.0316, 0.5145, 0.6261], ["O", 0.8314, 0.171, 0.6254], ["O", 0.7828, 0.3719, 0.7375], ["O", 0.5989, 0.6265, 0.729], ["O", 0.0363, 0.515, 0.9654], ["O", 0.1525, 0.5178, 0.6682], ["Hf", 0.2352, 0.9139, 0.7775], ["B", 0.8448, 0.9516, 0.6407], ["B", 0.7607, 0.2696, 0.9507], ["O", 0.0144, 0.8203, 0.6678], ["O", 0.6256, 0.3211, 0.6264], ["B", 0.3313, 0.4238, 0.6397], ["O", 0.7628, 0.5831, 0.7016], ["O", 0.9767, 0.3602, 0.7615], ["O", 0.3981, 0.1056, 0.7754], ["O", 0.8846, 0.4695, 0.8849], ["O", 0.8427, 0.998, 0.6675], ["O", 0.7248, 0.2407, 0.6796], ["B", 0.0072, 0.7777, 0.64], ["O", 0.0291, 0.1076, 0.7216], ["Hf", 0.6984, 0.6487, 0.9286], ["O", 0.2054, 0.3467, 0.9669], ["Hf", 0.3935, 0.7248, 0.8074], ["B", 0.7427, 0.6794, 0.716], ["O", 0.8738, 0.6888, 0.6271], ["Hf", 0.6873, 0.0676, 0.658], ["O", 0.1746, 0.8283, 0.9652], ["O", 0.289, 0.0856, 0.8626], ["O", 0.0758, 0.9537, 0.7876], ["O", 0.8191, 0.1942, 0.9641], ["O", 0.5273, 0.5993, 0.9039], ["O", 0.5164, 0.36, 0.7801], ["B", 0.161, 0.5602, 0.64], ["B", 0.51, 0.2304, 0.7875], ["O", 0.6779, 0.3152, 0.9653], ["Hf", 0.4346, 0.4435, 0.7553], ["B", 0.3315, 0.4142, 0.9513], ["B", 0.4025, 0.4745, 0.8995], ["O", 0.2946, 0.6424, 0.6266], ["O", 0.7165, 0.4853, 0.916], ["B", 0.1607, 0.0562, 0.951], ["O", 0.1248, 0.3439, 0.702], ["O", 0.4323, 0.6958, 0.7112], ["B", 0.243, 0.8201, 0.7248], ["O", 0.1776, 0.6395, 0.9244], ["O", 0.5431, 0.9135, 0.6844], ["Hf", 0.6636, 0.0907, 0.8242], ["O", 0.3224, 0.4329, 0.669], ["O", 0.8738, 0.2309, 0.8195], ["O", 0.4941, 0.2748, 0.6694], ["O", 0.2676, 0.8123, 0.8081], ["B", 0.4263, 0.811, 0.6975], ["O", 0.5745, 0.9121, 0.8019], ["O", 0.1367, 0.8244, 0.6255], ["B", 0.8529, 0.2992, 0.7454], ["B", 0.1539, 0.0687, 0.867], ["Hf", 0.1928, 0.8345, 0.9223], ["B", 0.1332, 0.2566, 0.7224], ["B", 0.3666, 0.0194, 0.8679], ["O", 0.1487, 0.8775, 0.7277], ["B", 0.5475, 0.7302, 0.7284], ["O", 0.7072, 0.8671, 0.6273], ["O", 0.2001, 0.3486, 0.6254], ["O", 0.1311, 0.1826, 0.8684], ["Hf", 0.8273, 0.9991, 0.7427], ["O", 0.1586, 0.0032, 0.9243], ["O", 0.6971, 0.0009, 0.8604], ["B", 0.0532, 0.0664, 0.791], ["O", 0.5511, 0.8767, 0.9206], ["O", 0.1022, 0.6089, 0.8592], ["O", 0.6211, 0.8498, 0.7437], ["O", 0.3518, 0.4131, 0.8733], ["B", 0.2049, 0.3297, 0.8689], ["O", 0.6391, 0.827, 0.9633], ["O", 0.0327, 0.932, 0.868], ["B", 0.96, 0.8242, 0.8868], ["O", 0.3614, 0.1819, 0.6262], ["O", 0.4726, 0.3089, 0.7168], ["Hf", 0.5168, 0.8784, 0.8774]]}, "definitions": "The barrier for holes is the channel's valence edge less the insulator's, and that for electrons is the insulator's conduction edge less the channel's. By our own rule, the glass's valence edge passes over one filled level for every 20 anions, which in oxides usually puts it 0.2 to 0.7 eV under the highest, and with nitrogen can put it further. Its conduction edge passes over up to as many empty levels that are spread over fewer than ten atoms.", "run_times": ["r²SCAN and HSE06 on the channel's crystal (8 atoms): 8 s on 16 vCPUs (Intel Xeon).", "melt, quench and vibrations of the glass with PET-MAD, 6 runs (114 atoms): 2,106 to 2,471 s each on 4 vCPUs (AMD EPYC).", "r²SCAN relaxation of the glass in the DFT code, 6 runs (114 atoms): 298 to 547 s each on 16 vCPUs (AMD EPYC).", "levels of the glass in the DFT code, once with HSE06 and twice with dielectric-dependent PBE0, 6 runs (114 atoms): 301 to 802 s each on 16 vCPUs (AMD EPYC, Intel Xeon).", "melt and quench of the insulator on the channel with PET-MAD, 10 runs (286 atoms): 1,224 to 2,469 s each on 16 vCPUs (AMD EPYC).", "r²SCAN relaxation of the stack in the DFT code, 10 runs (382 atoms): 281 to 512 s each on 16 vCPUs (Intel Xeon)."]}